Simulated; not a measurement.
{"material": "amorphous Zr₃₉Ti₃₅Si₂₆ oxide", "family": "amorphous high-κ oxides", "design": {"base": "Zr", "second": "Ti", "second_percent": 35, "third": "Si", "third_percent": 26, "fourth": null, "fourth_percent": 0, "nitrogen": 0}, "nominal_atomic_percent": {"O": 66.67, "Si": 8.67, "Ti": 11.67, "Zr": 13.0}, "method": "One cell of this glass, which learned potentials quenched from the melt and DFT then relaxed. One cell's values scatter about the glass's. Springs kept the hot anions from pairing. So fast a quench leaves more disorder than a real glass has, and the composition may really crystallise or unmix. VASP then calculated the cells in r²SCAN+rVV10 at one k-point, without spin. A cell counts as relaxed if no force is over 0.15 eV/Å. A learned potential proposes how the ions follow a strain or a field, and directions in which it slides are pinned. That can leave one cell's modulus a fifth too high. The moduli are Voigt's averages, an upper bound. Neighbours are counted within 1.32 times the cation's usual distance to its three nearest anions, and their means are over the cations. The mean bond length averages each kind of bond's median. The formation energy is from the elements' crystals and molecules, whose runs had their own cutoff and k-meshes, with no correction. The electrons' responses are plain r²SCAN's. The spectrum is of independent electrons on a finer mesh, with the empty bands raised by HSE06's shift. Tauc's line is fitted where α is 30,000 to 200,000 per cm, and no gap is given where it ends well below the cells' lowest transitions. The index is at 633 nm, from ε∞ in a finite field, with that spectrum's dispersion.", "check_against_measurements": {"summary": "Against measurements on dense films and bulk glasses of oxides and oxynitrides, this method's mean error, and its root-mean-square error in a change, were: density 1% low and 5% (45 cases); Young's modulus 18% low and 21% (29 cases); index 1% high and 3% (34 cases); dielectric constant κ 3% low and 37% (76 cases); Tauc gap 13% low and 23% (31 cases, and 1 with no value). Over amorphous materials of all sorts, they were 1% high and 2% for 50 bond lengths, and 1% high and 13% for 53 coordination numbers. No formation energy or thermal conductivity was compared.", "properties": {"density": {"bar": "met", "least_change_taken_as_resolved": "12%"}, "Young's modulus": {"bar": "missed, with an error in a change of 21% (23% among films), against a bar of 11% and 64% for predicting no change", "least_change_taken_as_resolved": "26%"}, "refractive index": {"bar": "missed, with an error in a change of 4.1% among films, against a bar of 3.5% and 19% for predicting no change", "least_change_taken_as_resolved": "7%"}, "dielectric constant κ": {"bar": "missed, with an error in a change of 37% (45% among films), against a bar of 15% and 90% for predicting no change", "least_change_taken_as_resolved": "57%"}, "Tauc gap": {"bar": "missed, with an error in a change of 23%, against a bar of 9% and 39% for predicting no change", "least_change_taken_as_resolved": "26%"}, "mean bond length": {"bar": "missed, with an error in a change of 2.7% among films, against a bar of 2% and 22% for predicting no change", "least_change_taken_as_resolved": "4%"}, "mean coordination number": {"bar": "missed, with an error in a change of 13% (15% among films), against a bar of 10% and 69% for predicting no change", "least_change_taken_as_resolved": "17%"}}}, "known_limit": "In the comparison with measurements, five of nine films with much La or Zr had a calculated κ of 1.6 to 1.8 times the measured one, though two of LaLuO₃ had a third too little. So a rise in κ that comes from adding either may not be real.", "atoms_in_the_cell": {"O": 68, "Si": 9, "Ti": 12, "Zr": 13}, "density_g_per_cm3": 4.127, "youngs_modulus_gpa": 113.58, "mean_coordination": 5.441, "mean_bond_length_angstrom": 1.966, "formation_energy_ev_per_atom": -3.337, "static_dielectric_constant": 16.674, "refractive_index": 2.066, "tauc_gap_ev": 4.647, "bulk_modulus_gpa": 89.745, "shear_modulus_gpa": 44.055, "electronic_dielectric_constant": 4.107, "hse06_gap_between_levels_at_gamma_ev": 4.548, "failures": [], "structure_from_the_learned_potential": {"cubic_cell_side_angstrom": 10.764, "positions_angstrom": {"O": [[7.491, 1.743, 1.912], [2.27, 6.994, 2.766], [8.895, 6.327, 9.532], [1.581, 7.955, 5.384], [9.689, 5.028, 6.201], [6.853, 3.087, 4.005], [9.558, 7.007, 1.005], [4.937, 9.852, 7.644], [1.627, 2.355, 8.638], [9.03, 3.97, 0.765], [2.299, 0.09, 7.246], [6.438, 9.83, 0.669], [4.096, 8.322, 9.943], [5.956, 6.84, 7.677], [3.479, 5.898, 9.19], [8.304, 2.186, 9.434], [8.919, 9.283, 4.047], [1.526, 8.247, 8.317], [5.698, 4.306, 6.193], [1.26, 6.046, 10.384], [4.655, 8.262, 2.565], [10.135, 7.161, 7.289], [6.606, 10.616, 3.836], [6.967, 9.074, 8.97], [2.917, 9.752, 4.233], [7.232, 8.06, 2.496], [3.233, 3.52, 5.737], [10.413, 4.278, 9.067], [3.548, 3.373, 10.597], [3.131, 1.569, 3.739], [1.661, 5.063, 7.425], [5.952, 4.085, 9.821], [9.79, 6.786, 3.775], [3.937, 3.277, 8.039], [8.828, 0.863, 4.914], [1.182, 0.228, 9.795], [10.113, 0.989, 8.023], [0.928, 3.396, 0.212], [3.554, 6.201, 5.985], [7.469, 9.691, 6.204], [4.986, 3.025, 2.074], [0.229, 2.742, 6.023], [8.407, 2.455, 6.718], [0.854, 0.595, 4.983], [9.162, 3.919, 3.824], [3.721, 0.811, 9.36], [5.043, 1.798, 5.576], [8.957, 9.618, 0.919], [0.181, 8.688, 2.315], [6.561, 6.982, 0.093], [4.56, 5.479, 0.94], [4.911, 6.087, 3.913], [1.8, 0.063, 1.942], [0.578, 2.772, 2.843], [7.333, 6.056, 5.285], [0.327, 5.27, 1.837], [6.08, 2.347, 7.837], [1.437, 4.998, 4.854], [5.231, 8.102, 5.525], [9.899, 8.922, 9.31], [9.937, 1.071, 0.456], [4.515, 0.101, 2.377], [10.701, 9.607, 6.709], [6.026, 1.157, 10.177], [7.245, 5.106, 2.305], [7.8, 4.46, 7.93], [1.611, 8.416, 0.314], [2.639, 4.111, 2.172]], "Si": [[1.096, 3.833, 1.77], [2.538, 4.969, 6.083], [2.241, 0.824, 8.701], [2.985, 0.11, 3.013], [10.706, 8.554, 7.968], [7.625, 2.813, 8.091], [7.94, 10.316, 4.797], [4.771, 3.013, 6.611], [3.996, 3.99, 1.297]], "Ti": [[10.026, 1.273, 6.263], [5.923, 9.496, 2.398], [5.634, 6.184, 5.746], [2.455, 7.504, 9.665], [1.568, 9.942, 5.824], [9.16, 8.115, 2.73], [8.088, 3.546, 2.483], [9.417, 5.392, 8.002], [4.99, 2.582, 9.517], [0.979, 7.131, 1.596], [9.969, 5.301, 0.149], [6.169, 8.756, 7.084]], "Zr": [[3.446, 7.643, 4.315], [5.16, 10.02, 9.628], [5.89, 6.453, 2.168], [0.368, 10.103, 0.731], [5.416, 1.754, 3.612], [2.085, 4.325, 9.262], [8.229, 8.16, 10.376], [7.852, 0.751, 0.352], [10.485, 2.099, 9.604], [5.476, 6.001, 9.512], [7.933, 4.11, 5.421], [1.537, 2.63, 4.559], [0.081, 6.488, 5.346]]}}, "structure_relaxed_by_dft": {"cubic_cell_side_angstrom": 10.765, "positions_angstrom": {"O": [[7.487, 1.737, 1.915], [2.268, 6.997, 2.774], [8.911, 6.33, 9.534], [1.581, 7.962, 5.385], [9.685, 5.032, 6.201], [6.862, 3.093, 4.002], [9.562, 7.005, 1.004], [4.918, 9.84, 7.644], [1.629, 2.362, 8.639], [9.053, 3.953, 0.756], [2.281, 0.089, 7.248], [6.433, 9.834, 0.666], [4.05, 8.373, 9.982], [5.955, 6.837, 7.671], [3.492, 5.913, 9.211], [8.312, 2.182, 9.431], [8.901, 9.253, 4.074], [1.519, 8.248, 8.33], [5.713, 4.31, 6.193], [1.246, 6.027, 10.365], [4.662, 8.258, 2.568], [10.139, 7.159, 7.285], [6.612, 10.607, 3.838], [6.953, 9.061, 8.975], [2.918, 9.75, 4.221], [7.234, 8.058, 2.475], [3.234, 3.519, 5.747], [10.412, 4.272, 9.06], [3.548, 3.363, 10.608], [3.141, 1.57, 3.748], [1.654, 5.073, 7.42], [5.97, 4.056, 9.852], [9.824, 6.778, 3.741], [3.95, 3.32, 8.051], [8.841, 0.859, 4.895], [1.179, 0.229, 9.799], [10.129, 1.004, 8.015], [0.931, 3.404, 0.213], [3.557, 6.204, 5.98], [7.468, 9.713, 6.227], [4.99, 3.021, 2.084], [0.229, 2.755, 6.023], [8.392, 2.456, 6.709], [0.861, 0.6, 4.974], [9.171, 3.93, 3.812], [3.725, 0.824, 9.348], [5.047, 1.8, 5.584], [8.955, 9.613, 0.928], [0.173, 8.706, 2.33], [6.553, 6.975, 0.075], [4.562, 5.474, 0.948], [4.918, 6.081, 3.909], [1.822, 0.062, 1.927], [0.574, 2.764, 2.847], [7.341, 6.055, 5.262], [0.328, 5.27, 1.839], [6.074, 2.346, 7.844], [1.441, 4.998, 4.847], [5.242, 8.106, 5.519], [9.879, 8.933, 9.3], [9.935, 1.074, 0.461], [4.524, 0.104, 2.376], [10.693, 9.606, 6.702], [6.034, 1.158, 10.17], [7.246, 5.095, 2.29], [7.8, 4.463, 7.948], [1.561, 8.4, 0.32], [2.638, 4.111, 2.184]], "Si": [[1.095, 3.83, 1.777], [2.541, 4.973, 6.082], [2.235, 0.826, 8.702], [2.995, 0.114, 3.012], [10.701, 8.557, 7.966], [7.623, 2.814, 8.096], [7.938, 10.316, 4.808], [4.781, 3.02, 6.622], [3.996, 3.985, 1.307]], "Ti": [[10.029, 1.283, 6.261], [5.923, 9.498, 2.395], [5.64, 6.188, 5.733], [2.447, 7.507, 9.684], [1.557, 9.943, 5.819], [9.153, 8.117, 2.732], [8.098, 3.541, 2.473], [9.419, 5.397, 8.005], [4.984, 2.568, 9.527], [0.956, 7.138, 1.625], [9.992, 5.297, 0.142], [6.163, 8.754, 7.09]], "Zr": [[3.45, 7.646, 4.316], [5.159, 10.025, 9.626], [5.898, 6.453, 2.158], [0.364, 10.114, 0.745], [5.429, 1.753, 3.62], [2.093, 4.332, 9.255], [8.235, 8.159, 10.378], [7.857, 0.744, 0.357], [10.483, 2.112, 9.615], [5.493, 5.965, 9.499], [7.937, 4.113, 5.41], [1.549, 2.634, 4.561], [0.081, 6.482, 5.341]]}}, "run_times": ["melt and quench on the learned potential PET-MAD-S 1.6 (with VASP's single points, to correct its pressure), 6 runs (96 to 102 atoms): 8,223 to 9,243 s each on 4 vCPUs (AMD EPYC).", "r²SCAN+rVV10 relaxation in VASP, 6 runs (96 to 102 atoms): 438 to 1,102 s each on 16 vCPUs (AMD EPYC, Intel Xeon).", "r²SCAN response to a field in VASP, 4 runs (96 to 102 atoms): 1,314 to 1,744 s each on 16 vCPUs (AMD EPYC, Intel Xeon).", "r²SCAN+rVV10 force constants in VASP, 4 runs (96 to 102 atoms): 566 to 881 s each on 16 vCPUs (AMD EPYC, Intel Xeon).", "r²SCAN+rVV10 elastic constants in VASP, 6 runs (96 to 102 atoms): 742 to 1,659 s each on 16 vCPUs (AMD EPYC, Intel Xeon).", "HSE06 levels in VASP, 4 runs (96 to 102 atoms): 204 to 336 s each on 16 vCPUs (AMD EPYC, Intel Xeon).", "r²SCAN optical spectrum in VASP, 4 runs (96 to 102 atoms): 632 to 1,307 s each on 16 vCPUs (AMD EPYC, Intel Xeon)."]}